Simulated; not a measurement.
{"series": "S at the O vacancy of amorphous HfO₂ in a stack of amorphous HfO₂ on amorphous In₂O₃, by its depth at interface 1, amorphous In₂O₃ under amorphous HfO₂", "what_changes": "its depth, and with it the local bonds and strain, which differ from site to site", "about": "These values are gathered from the members' own records, and the series may have further members that aren't given here. A pair of members is compared in the methods that have both. The methods disagree on it if two put it in opposite orders, each by more than any stated margin, and it's otherwise too close to tell if one is within that margin. Signs are counted likewise. A percentage is null where the mean size is within the margin. Agreement between methods doesn't show that they're right.", "quantities": [{"quantity": "the binding energy against the free atoms or radicals, in eV, with the Fermi level at mid-gap in amorphous In₂O₃", "methods_and_checks": ["Plane-wave PAW DFT, with waves that fade out about a cutoff of 510 eV and end at 561, the one k-point (¼, ¼, ¼) and 0.01 eV of Gaussian smearing. The meta-GGA r²SCAN and the screened hybrid HSE06 each relaxed all the atoms, at a fixed lattice. The learned potential PET-MAD proposed the forms. Each defect is in its lowest held charge, and a group such as OH is whole unless a note says otherwise. A layer's band edges are calculated apart, in the same functional on a k-mesh, and lined up by the potential at its inner atoms. They are the bulk material's, and lack a thin layer's confinement, though a monolayer's are those of the lone sheet. A crystal's have r²SCAN's shift from spin–orbit coupling, which nothing else has, and a glass's lie in the tails of its bands. Against 10 measured activation energies of H₂'s reaction with dangling bonds and of the H's loss, with zero-point terms, HSE06 was 0.35 eV off on average (16% of their size). That missed our marks, but beat predicting no change between like cases. The others' mean misses were: HISS 0.36 eV (17%), r²SCAN 0.39 eV (18%). At the Si and Ge of a channel, its barriers counted from H₂ in the gas were on average 0.33 eV too low (21%), and its energies to free an H atom 0.48 eV too high (18%). Some of the measured barriers count from H₂ dissolved in the oxide, which could move that first error by 0.1 eV (6%) either way. Those are all in Si, SiGe, SiC or SiO₂, and no other material's, passivant's or step's energy was checked. r²SCAN's anharmonic X–H stretches were on average 2.6% from 12 measured ones, some of them on free surfaces. That failed our check, as it did no better between like cases than predicting no change. Against 10 measured levels of dangling bonds at Si and SiC under SiO₂, HSE06 was 0.58 eV off on average (28% of the gap). That failed our check, as it did no better between like cases than predicting no change. On Si its +1/0 levels were on average 0.31 eV too low (28%), and its 0/−1 levels 0.13 eV too high (12%). On SiC those of a C adatom over a second-layer C, which may not be the measured centre, were 2.01 eV too high (62%). Against 46 measured levels of main-group defects in bulk crystals, placed in the middle of such stacks' channels, HSE06 gave a value for 43, and was 0.13 eV off on average (7% of the gap). That missed our marks, but beat predicting no change between like cases. Against 24 measured levels of transition metals placed likewise, HSE06 was 0.18 eV off on average (13% of the gap). That passed our check. Against 9 measured levels in insulators, which are less surely assigned, HSE06 gave a value for 7, and was 0.54 eV off on average (8% of the insulator's calculated gap), mostly too low. That missed our marks, but beat predicting no change between like cases. Against 36 measured valence offsets at insulators, HSE06 was 0.73 eV off on average (36% of their size), mostly too low. That missed our marks, but beat predicting no change between like cases. HSE06's isotropic hyperfine couplings were a median of 22% from 9 measured ones. That missed our marks, but beat predicting no change between like cases."], "members": [{"member": "at a depth of 0.0 Å (O113, which was bonded to three Hf and one In)", "note": "At mid-gap HSE06 has the charge +2 when bare, and +6 with the passivant. In HSE06's charge +6, +5 and +4 the passivated vacancy has moved or spread, by the test that the bare one has. Such a charge's energies and levels include that rearrangement. With the passivant: In r²SCAN charge +6 lies 0.34 eV lower, by its relaxation alone, once the defect has moved to a site nearby, which isn't counted here. With the passivant: In HSE06 these atoms have left their sites in the clean stack, by up to 1.8 Å: in charge +6, S251, In21, O89 and O220; in charge +5 and +4, S251, In21 and O89; in charge +3, In21. The energies and levels of such a charge include that rearrangement. With the passivant: In HSE06's charge +6, +5 and +4 the stack has rebonded well beyond the defect, and an atom over 5 Å away has moved by over 1 Å. Its energy and levels include that rearrangement. "}, {"member": "at a depth of 1.0 Å (O68, which was bonded to three Hf and one In)", "note": "At mid-gap HSE06 has the charge +2 when bare, and +6 with the passivant. With the passivant: In HSE06 these atoms have left their sites in the clean stack, by up to 1.9 Å: in charge +6, O231. The energies and levels of such a charge include that rearrangement. With the passivant: In HSE06's charge +6 the stack has rebonded well beyond the defect, and an atom over 5 Å away has moved by over 1 Å. Its energy and levels include that rearrangement. "}, {"member": "at a depth of 2.0 Å (O224, which was bonded to three Hf and one In)", "note": "At mid-gap HSE06 has the charge +2 when bare, and +6 with the passivant. Bare: In HSE06's charge +2 the atoms that have moved or rebonded reach nearly or right across the cell, so that form may need its own periodic images. With the passivant: In HSE06 these atoms have left their sites in the clean stack, by up to 2.5 Å: in charge +6 and +4, O204. The energies and levels of such a charge include that rearrangement. With the passivant: In charge +3 and 0 the atoms ended in different forms in HSE06 and r²SCAN, so part of their difference is one of structure. With the passivant: In HSE06's charge +6 and +2 the stack has rebonded well beyond the defect, and an atom over 5 Å away has moved by over 1 Å. Its energy and levels include that rearrangement. "}, {"member": "at a depth of 5.4 Å (O219, which was bonded to two Hf)", "note": "At mid-gap HSE06 has the charge +2 when bare, and +6 with the passivant. Bare: In HSE06's charge +2 the atoms that have moved or rebonded reach nearly or right across the cell, so that form may need its own periodic images. In HSE06's charge +5 the passivant has left the vacancy's neighbours, and bonds only to O210 and O235. The vacancy has itself moved or spread, so that charge's energies and levels include a rearrangement, which the bare defect's may lack. In HSE06's charge +6 the passivated vacancy has moved or spread, by the test that the bare one has. Such a charge's energies and levels include that rearrangement. Bare: In r²SCAN charge +2 lies 0.83 eV lower, by its relaxation alone, once the defect has moved to a site nearby, which isn't counted here. With the passivant: In r²SCAN charge +6 lies 0.11 eV lower, by its relaxation alone, once the defect has moved to a site nearby, which isn't counted here. With the passivant: In HSE06 these atoms have left their sites in the clean stack, by up to 3.1 Å: in charge +6, S251, Hf155, Hf164, O171, O225 and O235; in charge +5, O171 and O225; in charge +4, S251, O171 and O225; in charge +3, Hf164. The energies and levels of such a charge include that rearrangement. With the passivant: In charge +5, +4 and +2 the atoms ended in different forms in HSE06 and r²SCAN, so part of their difference is one of structure. With the passivant: In HSE06's charge +6, +5 and +4 the stack has rebonded well beyond the defect, and an atom over 5 Å away has moved by over 1 Å. Its energy and levels include that rearrangement. With the passivant: In HSE06 the far atoms' potential fits the model of charge +6 and +5 poorly, so its correction is less sure.", "HSE06": 6.67, "HISS": 7.24}]}, {"quantity": "the energy that passivation takes up, in eV, with atoms exchanged with their elements and the Fermi level at mid-gap in amorphous In₂O₃", "methods_and_checks": ["Plane-wave PAW DFT, with waves that fade out about a cutoff of 510 eV and end at 561, the one k-point (¼, ¼, ¼) and 0.01 eV of Gaussian smearing. The meta-GGA r²SCAN and the screened hybrid HSE06 each relaxed all the atoms, at a fixed lattice. The learned potential PET-MAD proposed the forms. Each defect is in its lowest held charge, and a group such as OH is whole unless a note says otherwise. A layer's band edges are calculated apart, in the same functional on a k-mesh, and lined up by the potential at its inner atoms. They are the bulk material's, and lack a thin layer's confinement, though a monolayer's are those of the lone sheet. A crystal's have r²SCAN's shift from spin–orbit coupling, which nothing else has, and a glass's lie in the tails of its bands. Against 10 measured activation energies of H₂'s reaction with dangling bonds and of the H's loss, with zero-point terms, HSE06 was 0.35 eV off on average (16% of their size). That missed our marks, but beat predicting no change between like cases. The others' mean misses were: HISS 0.36 eV (17%), r²SCAN 0.39 eV (18%). At the Si and Ge of a channel, its barriers counted from H₂ in the gas were on average 0.33 eV too low (21%), and its energies to free an H atom 0.48 eV too high (18%). Some of the measured barriers count from H₂ dissolved in the oxide, which could move that first error by 0.1 eV (6%) either way. Those are all in Si, SiGe, SiC or SiO₂, and no other material's, passivant's or step's energy was checked. r²SCAN's anharmonic X–H stretches were on average 2.6% from 12 measured ones, some of them on free surfaces. That failed our check, as it did no better between like cases than predicting no change. Against 10 measured levels of dangling bonds at Si and SiC under SiO₂, HSE06 was 0.58 eV off on average (28% of the gap). That failed our check, as it did no better between like cases than predicting no change. On Si its +1/0 levels were on average 0.31 eV too low (28%), and its 0/−1 levels 0.13 eV too high (12%). On SiC those of a C adatom over a second-layer C, which may not be the measured centre, were 2.01 eV too high (62%). Against 46 measured levels of main-group defects in bulk crystals, placed in the middle of such stacks' channels, HSE06 gave a value for 43, and was 0.13 eV off on average (7% of the gap). That missed our marks, but beat predicting no change between like cases. Against 24 measured levels of transition metals placed likewise, HSE06 was 0.18 eV off on average (13% of the gap). That passed our check. Against 9 measured levels in insulators, which are less surely assigned, HSE06 gave a value for 7, and was 0.54 eV off on average (8% of the insulator's calculated gap), mostly too low. That missed our marks, but beat predicting no change between like cases. Against 36 measured valence offsets at insulators, HSE06 was 0.73 eV off on average (36% of their size), mostly too low. That missed our marks, but beat predicting no change between like cases. HSE06's isotropic hyperfine couplings were a median of 22% from 9 measured ones. That missed our marks, but beat predicting no change between like cases."], "members": [{"member": "at a depth of 0.0 Å (O113, which was bonded to three Hf and one In)", "note": "At mid-gap HSE06 has the charge +2 when bare, and +6 with the passivant. In HSE06's charge +6, +5 and +4 the passivated vacancy has moved or spread, by the test that the bare one has. Such a charge's energies and levels include that rearrangement. With the passivant: In r²SCAN charge +6 lies 0.34 eV lower, by its relaxation alone, once the defect has moved to a site nearby, which isn't counted here. With the passivant: In HSE06 these atoms have left their sites in the clean stack, by up to 1.8 Å: in charge +6, S251, In21, O89 and O220; in charge +5 and +4, S251, In21 and O89; in charge +3, In21. The energies and levels of such a charge include that rearrangement. With the passivant: In HSE06's charge +6, +5 and +4 the stack has rebonded well beyond the defect, and an atom over 5 Å away has moved by over 1 Å. Its energy and levels include that rearrangement. "}, {"member": "at a depth of 1.0 Å (O68, which was bonded to three Hf and one In)", "note": "At mid-gap HSE06 has the charge +2 when bare, and +6 with the passivant. With the passivant: In HSE06 these atoms have left their sites in the clean stack, by up to 1.9 Å: in charge +6, O231. The energies and levels of such a charge include that rearrangement. With the passivant: In HSE06's charge +6 the stack has rebonded well beyond the defect, and an atom over 5 Å away has moved by over 1 Å. Its energy and levels include that rearrangement. "}, {"member": "at a depth of 2.0 Å (O224, which was bonded to three Hf and one In)", "note": "At mid-gap HSE06 has the charge +2 when bare, and +6 with the passivant. Bare: In HSE06's charge +2 the atoms that have moved or rebonded reach nearly or right across the cell, so that form may need its own periodic images. With the passivant: In HSE06 these atoms have left their sites in the clean stack, by up to 2.5 Å: in charge +6 and +4, O204. The energies and levels of such a charge include that rearrangement. With the passivant: In charge +3 and 0 the atoms ended in different forms in HSE06 and r²SCAN, so part of their difference is one of structure. With the passivant: In HSE06's charge +6 and +2 the stack has rebonded well beyond the defect, and an atom over 5 Å away has moved by over 1 Å. Its energy and levels include that rearrangement. "}, {"member": "at a depth of 5.4 Å (O219, which was bonded to two Hf)", "note": "At mid-gap HSE06 has the charge +2 when bare, and +6 with the passivant. Bare: In HSE06's charge +2 the atoms that have moved or rebonded reach nearly or right across the cell, so that form may need its own periodic images. In HSE06's charge +5 the passivant has left the vacancy's neighbours, and bonds only to O210 and O235. The vacancy has itself moved or spread, so that charge's energies and levels include a rearrangement, which the bare defect's may lack. In HSE06's charge +6 the passivated vacancy has moved or spread, by the test that the bare one has. Such a charge's energies and levels include that rearrangement. Bare: In r²SCAN charge +2 lies 0.83 eV lower, by its relaxation alone, once the defect has moved to a site nearby, which isn't counted here. With the passivant: In r²SCAN charge +6 lies 0.11 eV lower, by its relaxation alone, once the defect has moved to a site nearby, which isn't counted here. With the passivant: In HSE06 these atoms have left their sites in the clean stack, by up to 3.1 Å: in charge +6, S251, Hf155, Hf164, O171, O225 and O235; in charge +5, O171 and O225; in charge +4, S251, O171 and O225; in charge +3, Hf164. The energies and levels of such a charge include that rearrangement. With the passivant: In charge +5, +4 and +2 the atoms ended in different forms in HSE06 and r²SCAN, so part of their difference is one of structure. With the passivant: In HSE06's charge +6, +5 and +4 the stack has rebonded well beyond the defect, and an atom over 5 Å away has moved by over 1 Å. Its energy and levels include that rearrangement. With the passivant: In HSE06 the far atoms' potential fits the model of charge +6 and +5 poorly, so its correction is less sure.", "HSE06": -3.83, "HISS": -4.55}]}, {"quantity": "the level +6/+5 with the passivant, in eV over the valence edge of amorphous In₂O₃"}, {"quantity": "the level +6/+4 with the passivant, in eV over the valence edge of amorphous In₂O₃"}, {"quantity": "the level +5/+4 with the passivant, in eV over the valence edge of amorphous In₂O₃"}, {"quantity": "the level +4/+3 with the passivant, in eV over the valence edge of amorphous In₂O₃"}, {"quantity": "the level +3/+2 with the passivant, in eV over the valence edge of amorphous In₂O₃"}, {"quantity": "the level +2/+1 with the passivant, in eV over the valence edge of amorphous In₂O₃"}, {"quantity": "the level +2/0 with the passivant, in eV over the valence edge of amorphous In₂O₃"}, {"quantity": "the level +1/0 with the passivant, in eV over the valence edge of amorphous In₂O₃"}, {"quantity": "the level +6/+2 with the passivant, in eV over the valence edge of amorphous In₂O₃"}]}